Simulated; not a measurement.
{"subject": "Diffusion of one Rh adatom at an A step (with a square microfacet) of Os(0001)", "series": ["Adatoms at an A step (with a square microfacet) of Os(0001), in which the adatom changes", "Rh adatoms at an A step (with a square microfacet) of metals' close-packed faces, in which the substrate's metal changes"], "substrate": "The cell has Os₁₀₈ and one adatom, in 8.19 × 19.40 Å at 90°, and is 24.6 Å high. It was cut from the hcp crystal (a = 2.731 Å in r²SCAN+rVV10, and r²SCAN+rVV10's c/a of 1.578), with close-packed rows along x, and its lowest 54 atoms are held. The slab is the vicinal (1 0 -1 8) face, whose straight steps have no kinks and lie only four or five rows apart. The clean slab was relaxed in each semilocal method, also from one random shake, which found nothing lower by over 0.02 eV. No other reconstruction was tried, whatever the real face does.", "method": {"r²SCAN+rVV10": "Plane-wave PAW in the DFT code, with a cutoff of 570 eV (the middle of a smooth one), 4 × 2 k-points shifted off Γ, Gaussian smearing of 0.15 eV extrapolated to zero, and a dipole correction. Spin is collinear, with a free moment. Each site and saddle is converged to 0.03 eV/Å on DFT's own forces, and each saddle's DFT curvature along its path is negative or nearly zero, unless a doubt says otherwise. Forces had an SCF tolerance of 1e-6 eV an atom, which is looser than the default. Each energy had the default, and the program's search for lower electronic states.", "PBEsol": "Converged in the same way at its own lattice constant (-0.1%), with a cutoff of 420 eV. Its points began at r²SCAN+rVV10's, and it had no search of its own for other sites or paths.", "RPBE": "Converged in the same way at its own lattice constant (+1.2%), with a cutoff of 420 eV. Its points began at r²SCAN+rVV10's, and it had no search of its own for other sites or paths.", "search": "The learned potential PET-MAD-S v1.6.0, corrected to this case's 34 r²SCAN+rVV10 points, proposed the structures. From 18 unlike places it found 10 sites and traced 5 paths between sites, and 2 exchanges with one surface atom, of which DFT followed the lowest if it came within about 0.6 eV of the hops. Every energy here is DFT's, but which sites a saddle joins, and the stability of each point in other directions, rest on that corrected potential.", "left_out": "The energies have no zero-point or thermal part, and no spin–orbit coupling. The cell is neutral, and the surface has no defects but those named."}, "known_errors": ["Against 5 measured barriers along steps, r²SCAN+rVV10's median error is 35% (0.27 eV), and against 10 measured Ehrlich–Schwoebel barriers it is 0.15 eV (120% of their mean size), with 0.68 eV the worst. PBEsol's are 39% and 136%, and RPBE's 30% and 98%. Always guessing the median measured value would err by 18% and 0.05 eV (44%), so both miss our marks. It was noticed afterwards that one measured descent probably counts from a trap at the step's brink. Counted so, r²SCAN+rVV10's median error falls to 0.10 eV (85%), which still misses. Real steps have kinks, at which descent can be easier. On flat faces, mostly of metals, r²SCAN+rVV10's barriers have a median error of 26% against 87 measurements, which misses our mark of 20%.", "Against 26 measured adsorption energies of metal atoms, nearly all on metals, r²SCAN+rVV10's median error is 26% (0.53 eV; always guessing the measured median gives 15%), and it binds too strongly in 21. That misses our mark of 10%.", "A harder search from other starts, begun on another potential, was made for 7 random cases of this sort (1 slower one had not ended, and may do worse). It changed none of 27 barriers by over 0.03 eV, and 1 more had a value in only one of the searches. Rearranged structures are only met by chance, and it met one over 0.1 eV below the usual search's lowest in none of those cases.", "In 4 random cases at steps, one more layer with a finer k-mesh and more vacuum changed barriers by a mean of 0.02 eV (4% of their mean size) and at most 0.05 eV, and adsorption energies by a mean of 0.01 eV (1% or less of their mean size) and at most 0.01 eV. It changed one case's Ehrlich–Schwoebel barriers by more, from +0.09 to -0.06 eV by a hop, and from -0.07 to -0.16 by exchange. Wider terraces weren't tried. "], "meanings": "An adsorption energy is from the clean slab and the free atom, and is negative where the atom binds. The terrace's hop runs along the step, between the first and second rows behind the edge's own. A barrier for descending counts from the lowest site at the brink, or from the terrace's if the brink has none. An Ehrlich–Schwoebel barrier is the descent's saddle less that of the terrace's hop. In an exchange the adatom takes the place of an atom of the edge, and pushes it out to the step's foot. Exchange on the terrace and along the foot isn't covered, though on some (100) faces it is the terrace's easier move.", "energies_eV": {"barrier for hopping along the step's foot": {"r²SCAN+rVV10": 1.161, "PBEsol": 1.178, "RPBE": 1.03}, "barrier for descending by a hop": {"r²SCAN+rVV10": 0.742, "PBEsol": 0.782, "RPBE": 0.646}, "barrier for descending by exchange": {"r²SCAN+rVV10": 1.244, "PBEsol": 1.313, "RPBE": 1.271}, "adsorption energy at the step's foot": {"r²SCAN+rVV10": -6.557, "PBEsol": -7.359, "RPBE": -5.792}}, "agreement_between_methods": ["The barrier for hopping along the step's foot spans 0.148 eV among these 3 methods, or 13% of their mean size.", "The adsorption energy at the step's foot spans 1.567 eV among these 3 methods, or 24% of their mean size.", "Of descent by a hop and descent by exchange, descent by a hop is lower in r²SCAN+rVV10, PBEsol and RPBE.", "They agree on the sign of each energy that more than one of them gives."], "rates_per_second": {"about": "At 25, 100, 250 and 400 °C, for crossing one copy of that saddle from the site that its barrier counts from, by transition-state theory with no tunnelling or recrossing. Every method takes r²SCAN+rVV10's prefactors, which treat the adatom alone, on a held slab, as a quantum harmonic oscillator. The prefactors haven't been checked against measurements, and an error of 0.1 eV in a barrier changes a rate 49-fold at 25 °C and 5.6-fold at 400 °C.", "hopping on the terrace": {"prefactor": "4.0e12, 3.9e12, 3.9e12, 3.9e12 (from vibrations of 3.3, 3.5 and 6.3 THz at the site, and 3.2 and 5.9 THz across the saddle)", "r²SCAN+rVV10": "4.2e2, 4.2e4, 8.1e6, 1.5e8", "PBEsol": "2.5e2, 2.8e4, 6.1e6, 1.2e8", "RPBE": "2.5e3, 1.8e5, 2.2e7, 3.3e8", "fastest_over_slowest": "9.9, 6.3, 3.7, 2.8"}, "hopping along the step's foot": {"prefactor": "6.3e12, 6.3e12, 6.2e12, 6.2e12 (from vibrations of 3.8, 3.9 and 6.0 THz at the site, and 2.4 and 6.1 THz across the saddle)", "r²SCAN+rVV10": "1.5e-7, 1.3e-3, 4.1e1, 1.3e4", "PBEsol": "7.8e-8, 7.7e-4, 2.8e1, 9.4e3", "RPBE": "2.5e-5, 7.7e-2, 7.4e2, 1.2e5", "fastest_over_slowest": "3.2e2, 1.0e2, 27, 13"}, "descending by a hop": {"prefactor": "3.0e12, 3.0e12, 3.0e12, 3.0e12 (from vibrations of 2.9, 3.2 and 6.7 THz at the site, and 3.1 and 6.6 THz across the saddle)", "r²SCAN+rVV10": "8.5e-1, 2.8e2, 2.1e5, 8.2e6", "PBEsol": "1.8e-1, 8.1e1, 8.7e4, 4.1e6", "RPBE": "3.6e1, 5.6e3, 1.8e6, 4.3e7", "fastest_over_slowest": "2.0e2, 69, 20, 10"}, "descending by exchange": {"prefactor": "4.0e12, 3.9e12, 3.9e12, 3.9e12 (assumed to be that for hopping on the terrace, so these rates may be tenfold off or more)", "r²SCAN+rVV10": "3.7e-9, 6.2e-5, 4.0e0, 1.9e3", "PBEsol": "2.5e-10, 7.3e-6, 8.8e-1, 5.8e2", "RPBE": "1.3e-9, 2.7e-5, 2.2e0, 1.2e3", "fastest_over_slowest": "15, 8.5, 4.6, 3.3"}}, "sites_and_saddles_in_r²SCAN+rVV10": {"terrace site": {"nearest_neighbours_A": "2 Os at 2.45, 1 Os at 2.46", "distance_beyond_the_edge's_row_A": -2.98, "height_over_the_edge's_row_A": 1.83, "most_displaced_atom_of_the_slab": "Os, by 0.15 Å", "adatom's_Bader_charge_e": -0.17, "adatom's_Hirshfeld_moment_muB": -0.01, "cell's_moment_muB": 1.22, "change_in_the_work_function_eV": -0.28, "atoms_around_the_adatom_A": "Rh 0.00 0.00 0.00; Os 1.48 1.21 -1.53; Os -1.48 1.21 -1.53; Os 0.00 -1.30 -2.09; Os 0.00 3.38 -1.11; Os 2.75 -1.19 -2.11; Os -2.75 -1.19 -2.11; Os 0.00 0.82 -3.80"}, "saddle on the terrace": {"nearest_neighbours_A": "1 Os at 2.42, 1 Os at 2.44, 1 Os at 2.78", "distance_beyond_the_edge's_row_A": -3.58, "height_over_the_edge's_row_A": 1.97, "most_displaced_atom_of_the_slab": "Os, by 0.13 Å", "adatom's_Bader_charge_e": -0.09, "adatom's_Hirshfeld_moment_muB": 0.87, "cell's_moment_muB": 2.93, "change_in_the_work_function_eV": -0.28, "adatom's_rough_share_of_the_motion_along_the_path": 0.94, "atoms_around_the_adatom_A": "Rh 0.00 0.00 0.00; Os 1.00 -0.67 -2.10; Os -0.48 1.84 -1.54; Os -1.76 -0.58 -2.07; Os 2.34 1.77 -1.58; Os -0.39 -2.86 -2.64; Os -3.16 1.77 -1.60; Os 0.96 1.44 -3.81"}, "site at the brink": {"energy_over_the_terrace_site_eV": -0.211, "nearest_neighbours_A": "2 Os at 2.44, 1 Os at 2.55", "distance_beyond_the_edge's_row_A": -0.53, "height_over_the_edge's_row_A": 1.93, "most_displaced_atom_of_the_slab": "Os, by 0.09 Å", "adatom's_Bader_charge_e": -0.18, "adatom's_Hirshfeld_moment_muB": 0.0, "cell's_moment_muB": 0.56, "change_in_the_work_function_eV": -0.3, "atoms_around_the_adatom_A": "Rh 0.00 0.00 0.00; Os -1.42 0.99 -1.72; Os 1.42 0.99 -1.72; Os 0.00 -1.25 -2.22; Os 2.75 -1.23 -2.24; Os -2.75 -1.23 -2.24; Os 0.00 0.77 -3.90"}, "saddle of the descent by a hop": {"energy_over_the_terrace_site_eV": 0.531, "nearest_neighbours_A": "2 Os at 2.38", "distance_beyond_the_edge's_row_A": 0.98, "height_over_the_edge's_row_A": 1.73, "most_displaced_atom_of_the_slab": "Os, by 0.07 Å", "adatom's_Bader_charge_e": -0.16, "adatom's_Hirshfeld_moment_muB": -0.01, "cell's_moment_muB": 0.48, "change_in_the_work_function_eV": -0.24, "adatom's_rough_share_of_the_motion_along_the_path": 0.98, "atoms_around_the_adatom_A": "Rh 0.00 0.00 0.00; Os -1.40 -0.55 -1.85; Os 1.40 -0.55 -1.85; Os 0.00 -2.72 -2.37; Os -1.37 1.57 -3.51; Os 1.37 1.57 -3.51; Os 0.00 -0.74 -4.05"}, "saddle of the descent by exchange": {"energy_over_the_terrace_site_eV": 1.032, "nearest_neighbours_A": "1 Os at 2.35, 1 Os at 2.53, 1 Os at 2.56", "distance_beyond_the_edge's_row_A": -0.32, "height_over_the_edge's_row_A": 1.28, "most_displaced_atom_of_the_slab": "Os, by 1.50 Å, with its neighbours 1 Rh at 2.35, 1 Os at 2.40, 1 Os at 2.41 Å", "adatom's_Bader_charge_e": -0.19, "adatom's_Hirshfeld_moment_muB": 0.39, "cell's_moment_muB": 0.81, "change_in_the_work_function_eV": -0.07, "adatom's_rough_share_of_the_motion_along_the_path": 0.35, "atoms_around_the_adatom_A": "Rh 0.00 0.00 0.00; Os -1.29 1.79 -0.82; Os 0.91 -1.65 -1.68; Os 2.22 0.56 -1.14; Os -1.87 -1.60 -1.62; Os 0.89 0.43 -3.35; Os -3.32 0.56 -1.14; Os -1.81 0.43 -3.27; Os -0.44 2.78 -2.85"}, "site at the step's foot": {"nearest_neighbours_A": "2 Os at 2.57, 2 Os at 2.60, 1 Os at 2.79", "distance_beyond_the_edge's_row_A": 2.27, "height_over_the_edge's_row_A": 0.06, "most_displaced_atom_of_the_slab": "Os, by 0.06 Å", "adatom's_Bader_charge_e": -0.13, "adatom's_Hirshfeld_moment_muB": 0.0, "cell's_moment_muB": 0.65, "change_in_the_work_function_eV": -0.09, "atoms_around_the_adatom_A": "Rh 0.00 0.00 0.00; Os -1.40 -0.04 -2.15; Os 1.40 -0.04 -2.15; Os -1.36 -2.14 -0.56; Os 1.36 -2.14 -0.56; Os 0.00 2.22 -1.70; Os 0.00 -2.38 -2.71; Os -2.74 2.24 -1.72; Os 2.74 2.24 -1.72"}, "saddle along the step's foot": {"energy_over_the_terrace_site_eV": -0.221, "nearest_neighbours_A": "1 Os at 2.42, 1 Os at 2.56, 1 Os at 2.90", "distance_beyond_the_edge's_row_A": 2.68, "height_over_the_edge's_row_A": 0.11, "most_displaced_atom_of_the_slab": "Os, by 0.14 Å", "adatom's_Bader_charge_e": -0.08, "adatom's_Hirshfeld_moment_muB": 0.0, "cell's_moment_muB": 0.52, "change_in_the_work_function_eV": -0.1, "adatom's_rough_share_of_the_motion_along_the_path": 0.98, "atoms_around_the_adatom_A": "Rh 0.00 0.00 0.00; Os 0.00 -0.42 -2.38; Os 0.00 -2.45 -0.72; Os -1.35 1.80 -1.83; Os 1.35 1.80 -1.83; Os -2.73 -0.42 -2.32; Os 2.73 -0.42 -2.32; Os -2.74 -2.58 -0.69; Os 2.74 -2.58 -0.69; Os -1.37 -2.76 -2.85; Os 1.37 -2.76 -2.85"}}, "clean_surface": {"work_function_eV": {"r²SCAN+rVV10": 5.12, "PBEsol": 5.11, "RPBE": 4.85}}, "free_atom": {"moment_muB": {"r²SCAN+rVV10": 3.0, "PBEsol": 3.0, "RPBE": 3.0}}, "run_times": ["r²SCAN+rVV10 relaxation of a bulk metal in the DFT code (2 atoms): 18 s on 8 vCPUs (AMD EPYC).", "r²SCAN+rVV10 relaxation of a clean slab (108 atoms): 120 s on one H100.", "search for sites and paths on the learned potential PET-MAD-S v1.6.0 (109 atoms): 818 s on 8 vCPUs (AMD EPYC).", "r²SCAN+rVV10 single points that steer the search in the DFT code, 6 runs (109 atoms): 30 to 113 s each on one H100.", "search for sites and paths on the learned potential PET-MAD-S v1.6.0, corrected to the DFT points so far, 2 runs (109 atoms): 424 to 752 s each on 8 vCPUs (AMD EPYC).", "r²SCAN+rVV10 points that settle a minimum, and its search for lower states, in the DFT code, 3 runs (109 atoms): 137 to 163 s each on one H100.", "r²SCAN+rVV10 points that settle a saddle, and its search for lower states, in the DFT code, 4 runs (109 atoms): 120 to 169 s each on one H100.", "r²SCAN+rVV10 single point of a clean slab, with the search for lower states, in the DFT code (108 atoms): 113 s on one H100.", "r²SCAN+rVV10 states of a free atom in the DFT code (1 atoms): 56 s on 8 vCPUs (AMD EPYC).", "r²SCAN+rVV10 single points for the adatom's vibrations in the DFT code, 6 runs (109 atoms): 84 to 96 s each on one H100.", "PBEsol relaxation of a bulk metal in the DFT code (2 atoms): 9 s on 8 vCPUs (AMD EPYC).", "PBEsol relaxation of a clean slab, 2 runs (108 atoms): 11 to 28 s each on one H100.", "PBEsol single point of a clean slab, with the search for lower states, in the DFT code (108 atoms): 26 s on one H100.", "PBEsol states of a free atom in the DFT code (1 atoms): 15 s on 8 vCPUs (AMD EPYC).", "PBEsol points that settle a minimum, and its search for lower states, in the DFT code, 3 runs (109 atoms): 43 to 62 s each on one H100.", "PBEsol points that settle a saddle, and its search for lower states, in the DFT code, 4 runs (109 atoms): 45 to 87 s each on one H100.", "RPBE relaxation of a bulk metal in the DFT code (2 atoms): 9 s on 8 vCPUs (AMD EPYC).", "RPBE relaxation of a clean slab, 2 runs (108 atoms): 13 to 44 s each on one H100.", "RPBE single point of a clean slab, with the search for lower states, in the DFT code (108 atoms): 28 s on one H100.", "RPBE states of a free atom in the DFT code (1 atoms): 13 s on 8 vCPUs (AMD EPYC).", "RPBE points that settle a minimum, and its search for lower states, in the DFT code, 3 runs (109 atoms): 51 to 58 s each on one H100.", "RPBE points that settle a saddle, and its search for lower states, in the DFT code, 4 runs (109 atoms): 59 to 79 s each on one H100."]}